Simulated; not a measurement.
{"formula": "Sc6Ni5Pd", "space_group": "Cmmm", "property": "optical response and colour of a metal", "method": {"name": "r²SCAN", "program": "dft", "known_error": "In our tests on 21 metals, its reflectance near 633 nm missed the measured one by 4 percentage points in the median, but by 19 to 28 in copper, TiN and AuAl₂, and in an earlier test by 38 in VN."}, "notes": ["The spectrum is that of independent particles, without local fields or spin–orbit coupling. The free electrons' damping isn't calculated, but taken as 0.1 eV. The transitions between bands are smeared by 0.1 eV, and their lifetimes, which would smooth peaks and dips, are left out.", "A reflectance is a flat surface's at normal incidence, and the colour is that of its mirror reflection in daylight. They and ε are means over polarisations. The film is free-standing and has that mean ε, and the sunlight is AM1.5G. The sphere is far smaller than the wavelength, and a value for a range is a mean over photon energy. The dip is the lowest clear local minimum from 390 to 750 nm, and its place is only rough.", "The lowest plasmon is taken as the first energy at which ε₁ rises through zero with an ε₂ under 2, or under 5 if that zero is sharp. The strongest peak of energy loss can lie far higher. Over 8 eV ε₁ often grazes zero, so the plasmon can be many eV wide, and another zero could have counted. Its energy hasn't been tested against measurement."], "values": {"unscreened_plasma_energy_of_free_electrons_eV": 6.1, "least_unscreened_plasma_energy_over_polarisations_eV": 6.01, "polarisation_of_plasmon_and_onset": "none, as they are those of the mean ε", "lowest_plasmon_eV": 13.0, "interband_onset_eV": null, "reflectance_percent": {"450 nm": 36, "550 nm": 33, "633 nm": 41, "650 nm": 44}, "permittivity_at_633_nm": {"ε1": -1.4, "ε2": 6.9}, "dip_in_reflectance": {"wavelength_nm": 520, "reflectance_percent": 33}, "interband_ε2": {"0.5 eV": 9.9, "0.75 eV": 16, "1 eV": 14, "1.25 eV": 7.8, "1.5 eV": 6.7, "2 eV": 6.5, "3 eV": 11, "5 eV": 10}, "plasmonic_quality_−ε1/ε2_at_633_nm": 0.21, "colour_CIELAB": {"L*": 65, "a*": 7, "b*": -1, "C*": 7}, "sunlight_absorbed_by_an_opaque_piece_percent": 40, "daylight_through_a_10_nm_film_percent": 49, "width_of_hyperbolic_range_eV": 0.0, "absorption_of_a_small_sphere_in_water_um2_per_um3": {"400 to 700 nm": 22, "700 to 1350 nm": 8.9}, "mean_interband_ε2_from_800_to_2500_nm": 11}, "structure": {"cell": {"a": 4.479, "b": 13.436, "c": 6.375}, "sites": [["Sc", "4k", 0, 0, 0.2434], ["Sc", "8n", 0, 0.3302, 0.2468], ["Ni", "2b", 0.5, 0, 0], ["Ni", "4i", 0, 0.1644, 0], ["Ni", "4j", 0, 0.1676, 0.5], ["Pd", "2c", 0.5, 0, 0.5]], "relaxed_in": "r²SCAN", "starting_structure": "a calculated one from the Alexandria database"}, "ground_state": {"method": "r²SCAN", "program": "dft", "energy_above_hull_meV_per_atom": 7, "magnetic_order": "none"}, "notes_on_the_results": {"notes": ["The free electrons' plasma energy is 6.10 eV (6.2 along a, 6.0 along b and 6.1 along c). The mean ε₁ first rises through zero at 2.08 eV, but with an ε₂ of 7.0 that is too damped to count as a plasmon. The lowest zero that is sharp, or has little loss, is the plasmon at 13.00 eV.", "Up to 8 eV, the mean ε₂ of the transitions between bands has local peaks of 17 at 0.8 eV and 13 at 3.6 eV. It is already over 1 at 0.3 eV, the lowest energy that is looked at, so no onset is given. A clear window, in which it stays under 1 just above the plasmon, is looked for only where the plasmon lies under 5 eV.", "Between 0.5 and 5 eV, a small sphere of it in water absorbs with its most prominent peak at 1.86 eV, where its cross-section for each volume is 29 μm² per μm³ and ε is −2.8 + 6.7i for the polarisation that absorbs most. By 5 eV that cross-section has risen further, to 51. The sphere's plasmon needs ε₁ near −3.5 and a small ε₂.", "From 3.96 eV to 4.16 eV, ε₁ is negative for one polarisation and positive for another, and that is the widest of several such stretches. But to count as hyperbolic it has to be larger in size than ε₂ in both, and no such range is 0.05 eV wide. Within that stretch it comes nearest at 4.03 eV, where ε is 0.39 + 12i along a, −0.39 + 11i along b and 0.30 + 12i along c."]}, "run_times": {"this_property": ["r²SCAN single point with independent-particle optics (12 atoms, 320 k-points, 80-point k-mesh for the optics, 209 bands, k·p interpolation between the k-points): 2.5 min on 4 vCPUs (AMD EPYC)."]}}